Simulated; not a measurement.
{"formula": "CsMgCd3As3", "space_group": "Pmm2", "property": "spin–orbit splittings at the band edges", "method": {"name": "r²SCAN with spin–orbit coupling", "program": "dft", "known_error": "In our tests on 11 semiconductors with no atom heavier than tellurium, r²SCAN's split-off energies were typically 5% under the measured ones (in Carrier and Wei, arXiv:cond-mat/0403409), while its gaps are usually too narrow, and its spin splittings have had only one test against measurement (Sakano et al., arXiv:1205.3005)."}, "notes": ["The bands, and so the gap, were made self-consistent with spin–orbit coupling, with no atom moved.", "Coordinates of k are in the reciprocal axes of the conventional cell."], "caution": "The crystal's structure or ground state is in some doubt; see the notes after the results.", "values": {"r²SCAN_gap_without_the_coupling_eV": 0.93, "r²SCAN_gap_with_the_coupling_eV": 0.85, "valence_top_at": "near k = (0.01, 0.01, 0)", "conduction_bottom_at": "Γ", "valence_split_off_energy_eV": 0.27, "valence_spin_splitting_meV": 9, "valence_spin_splitting_coefficient_α_eV_Å": 0.21, "conduction_spin_splitting_meV": 0, "conduction_spin_splitting_coefficient_α_eV_Å": 0.06}, "structure": {"cell": {"a": 4.477, "b": 4.49, "c": 10.766}, "sites": [["Cs", "1a", 0, 0, 0], ["Mg", "1c", 0.5, 0, 0.3383], ["Cd", "1b", 0, 0.5, 0.3369], ["Cd", "1b", 0, 0.5, 0.6616], ["Cd", "1c", 0.5, 0, 0.6604], ["As", "1a", 0, 0, 0.4937], ["As", "1d", 0.5, 0.5, 0.2048], ["As", "1d", 0.5, 0.5, 0.7997]], "relaxed_in": "r²SCAN+rVV10", "starting_structure": "a calculated one from the Open Quantum Materials Database"}, "ground_state": {"method": "r²SCAN+rVV10", "program": "dft", "energy_above_hull_meV_per_atom": 1, "magnetic_order": "none"}, "notes_on_the_results": {"notes": ["Without the coupling, the valence edge at Γ has three levels within 62 meV. With it, the second pair of levels there lies 41 meV lower than the first, and the third 292 meV lower. That fits one threefold level which the crystal field has split, with a split-off energy of 268 meV, though the levels' orbitals weren't examined.", "Without the coupling, the conduction edge isn't a threefold level that lies clear of the other bands, so it gets no split-off energy.", "Spins at the valence edge: the band's two branches lie 8.5 meV apart. The edge lies 0.022 Å⁻¹ from Γ, where time reversal makes them meet, and 1.9 meV higher than the band there. Near Γ they part by 2αk, with a linear coefficient α of 0.21 eV Å along [1 0 0], 0.17 along [0 1 0], and next to nothing at right angles to both. The spins turn the opposite way to k as k goes round the point, in Dresselhaus's pattern. Their component along any one axis makes up at most 53% of their squared length, with each direction of k weighted by its splitting squared. Rashba's pattern makes up 0% of the spins' squared length, with the same weights.", "Spins at the conduction edge: the band's two branches lie within 1 meV of each other. Near Γ they part by 2αk, with a linear coefficient α of 0.06 eV Å along [0 1 0], under 0.05 along [1 0 0], and next to nothing at right angles to both. The spins circle round the point at right angles to k, in Rashba's pattern. Their component along any one axis makes up at most 82% of their squared length, with each direction of k weighted by its splitting squared. Rashba's pattern makes up 88% of the spins' squared length, with the same weights.", "The remaining notes are on the crystal's structure and ground state.", "At its size, the gap in r²SCAN+rVV10 is typically 20 to 40% too narrow, by our tests, and can be under half the real one."]}, "run_times": {"this_property": ["r²SCAN single point, 2 runs (8 atoms): 13 s (48 k-points) and 38 s (196 k-points) on 4 vCPUs (Intel Xeon).", "r²SCAN single point with band energies (8 atoms, 100 k-points, bands at 132 k-points): 33 s on 16 vCPUs (Intel Xeon).", "r²SCAN single point with band energies (8 atoms, 100 k-points, bands at 4 k-points): 23 s on 4 vCPUs (Intel Xeon).", "r²SCAN+SOC single point with band energies (8 atoms, 72 k-points, with a search for the band edges over many further k-points): 71 s on 16 vCPUs (Intel Xeon).", "Together these used 33 vCPU-minutes."]}}